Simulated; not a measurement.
{"formula": "C4H12N2NiO6S2", "space_group": "P2_1/c", "property": "lattice thermal conductivity", "of": {"temperature_K": 300}, "method": {"name": "the phonons' Boltzmann equation with three-phonon, four-phonon and isotope scattering but none by spins, and wave-like tunnelling between branches, on forces from r²SCAN+rVV10", "program": "The DFT code, phono3py 4.13 and FourPhonon 1.3, with our own scripts for the force constants", "known_error": "In our tests near 300 K, some in PBEsol, crystals that were too anharmonic for this method or had imaginary modes came out at 0.3 to 4 times the measured value."}, "notes": ["The forces are those of the ferromagnetic state that was calculated, at 0 K. Heat that the spins carry is left out, and so is their scattering of phonons. That scattering would lower the lattice's part, above all where the spins are disordered. In our test at 300 K, MnF₂, MnO and MnTe, and NiO and Fe₂O₃ with a U, came out at 0.7 to 1.4 times their measured conductivities, but Cr₂O₃ at 3.4 times.", "An element's sites are numbered in the order in which the structure lists them.", "Wavevectors q are in the reciprocal axes of the conventional cell.", "The remaining notes are on the crystal's structure and ground state.", "Without a U, the gap in r²SCAN+rVV10 of a compound with moments on an open d shell can be several times too narrow.", "r²SCAN+rVV10 can choose the wrong magnetic order, or give one to a crystal that really has none."], "caution": "Some of these results are doubtful; see the notes after them.", "values": {"conductivity_W_per_m_K": null}, "structure": {"cell": {"a": 5.024, "b": 8.094, "c": 11.946, "beta": 106.5}, "sites": [["N", "4e", 0.0741, 0.2492, 0.9961], ["H", "4e", 0.0056, 0.263, 0.2752], ["H", "4e", 0.1107, 0.7019, 0.0511], ["H", "4e", 0.1153, 0.1997, 0.5772], ["H", "4e", 0.2798, 0.0555, 0.4361], ["H", "4e", 0.3261, 0.1816, 0.2669], ["H", "4e", 0.4883, 0.2281, 0.4964], ["Ni", "2a", 0, 0, 0], ["C", "4e", 0.228, 0.2418, 0.8188], ["C", "4e", 0.2845, 0.1903, 0.4415], ["O", "4e", 0.24, 0.5646, 0.3893], ["O", "4e", 0.2578, 0.5096, 0.1899], ["O", "4e", 0.3401, 0.546, 0.6467], ["S", "4e", 0.354, 0.0394, 0.8122]], "relaxed_in": "r²SCAN+rVV10", "starting_structure": "a measured one from the Crystallography Open Database"}, "ground_state": {"method": "r²SCAN+rVV10", "program": "dft", "energy_above_hull_meV_per_atom": 166, "magnetic_order": "ferromagnetic", "kind_of_order_is_decided_in_this_method": false}, "notes_on_the_results": {"notes": ["The conductivity isn't settled, since the calculation gives its phonons a mean width of 8.2% of their frequencies, which is too wide for the method, whose limit is 8%. That width may be the method's error, since the crystal has stiff bonds, with phonons up to 3494 cm⁻¹, and where such bonds swing, as in a molecular ion, this method can overstate four-phonon scattering. Without four-phonon scattering, whose calculated rates are unsure once they are so high, the mean width would be 2.1%. The fitted force constants give no imaginary phonon.", "Much of the heat would pass by tunnelling between modes, which this method overestimates in a crystal of weakly bound layers, chains or molecules. The solution itself came to 1.51 W/(m K), as a mean over directions. That and the figures below may be far off, and count as no values. In our tests, crystals that were too anharmonic mostly came out at 0.4 to 0.9 times their measured conductivities, but CuI at 4 times. The force constants were fitted to the forces in 70 randomly displaced supercells, with Born charges found by perturbation theory with PBEsol+U, on the crystal as relaxed in that, with a U of 6.2 eV on Ni.", "By direction, the solution came to 2.05 W/(m K) along a, 1.08 along b and 1.25 along c, and its principal values are 1.08, 1.22 and 2.24. The lowest lies along b. The lowest isn't settled, since much of it is tunnelling between modes, which this method overestimates across weakly bound layers or chains. The middle principal value, 1.22, may be too high, since 51% of it is tunnelling between modes, which this method overestimates across weakly bound chains or molecules.", "The heat capacity is 1.96 MJ/(m³ K). In displacements as large as classical thermal motion's, the cubic forces are 14% of the harmonic ones. The strongest bonds set that figure, which says little of a loosely held atom. Over all the modes, most of which carry little heat, the phonons' widths are on average 8.2% of their frequencies, and would be 2.1% without four-phonon scattering. Four-phonon collisions make 36% of the scattering of those that carry the heat.", "Half of the heat is carried by phonons below 44 cm⁻¹, and nine tenths below 106, in a spectrum that reaches 3494 and whose widest gap runs from 1638 to 3036. Half is carried by free paths of over 7.7 nm, in modes that hold 1.1% of the heat capacity. Half is carried by phonons that are faster than 2.3 km/s, and half by those that live longer than 3.2 ps. These medians follow whichever modes still carry the heat, so more scattering can raise them.", "By frequency, 32% of the heat is carried below 40 cm⁻¹, and from there, in steps of 20 cm⁻¹, the shares are 38, 15, 4, 2, 2, 1 and 1%, with 5% above 180. By branch, counted from the lowest at each wavevector, the first 6 carry 25, 26, 20, 4, 7 and 4%, and the other 156 together 13%.", "These are the 8 modes with the largest shares of the heat on this mesh of 63 wavevectors, each with its number of equivalent wavevectors, its frequency, speed and lifetime, and their joint share: branch 3 at q = (0, 0, 1/3), ×2, 42 cm⁻¹, 4.2 km/s, 7.4 ps, 8.4%; branch 2 at q = (0, 0, 1/3), ×2, 26 cm⁻¹, 2.6 km/s, 11 ps, 5.0%; branch 1 at q = (1/7, 1/3, −1/3), ×4, 39 cm⁻¹, 2.3 km/s, 6.4 ps, 4.6%; branch 2 at q = (1/7, 0, 0), ×2, 30 cm⁻¹, 2.9 km/s, 8.0 ps, 4.0%; branch 1 at q = (1/7, 0, 0), ×2, 30 cm⁻¹, 3.0 km/s, 6.8 ps, 3.7%; branch 2 at q = (1/7, 0, −1/3), ×2, 30 cm⁻¹, 2.4 km/s, 9.3 ps, 3.6%; branch 5 at q = (0, 1/3, 1/3), ×4, 67 cm⁻¹, 3.0 km/s, 2.4 ps, 3.4%; branch 1 at q = (1/7, 0, −1/3), ×2, 28 cm⁻¹, 2.6 km/s, 6.8 ps, 3.1%. The modes nearest Γ also stand for the longer waves that the mesh misses, so their shares, and those of the lowest frequencies, depend on the mesh. The four-phonon rates are sampled at random, so the lifetime and share of a mode that is scattered mostly that way can be far off.", "It would be 38% higher without four-phonon scattering, the same with one isotope of each element, and the same by relaxation times, which treat every collision as resisting the flow. Tunnelling between modes gives 54% of it, or 0.82 W/(m K), which is left out of the shares of the heat above. Our own correction for the longest sound waves, which phono3py's mesh samples poorly, gives 10% of the conductivity. In grains of 100 nm, whose walls scatter every phonon, it is 1.43 W/(m K), or 95% as much. That includes 0.82 W/(m K) of tunnelling, which was calculated again with the walls' scattering added to the modes' widths. Of the heat in those grains, tunnelling aside, half is carried below 46 cm⁻¹ and nine tenths below 111, and the lowest three branches carry 68%. Tunnelling isn't calculated again for the mean values without four-phonon scattering and with one isotope of each element, but is held at 0.82 W/(m K).", "By the fitted force constants, the lowest optical mode at Γ is 61 cm⁻¹, with 31% of its kinetic energy on O (11% on O1 and 10% on O3), 23% on Ni, 19% on S and 14% on C; and the lowest mode of the waves that double the cell, at q = (0, 0, 1/2), is 35 cm⁻¹, with 32% of its kinetic energy on O (14% on O2 and 11% on O1), 20% on S, 18% on Ni and 17% on C. Under 40 cm⁻¹ the fit can be off by tens of cm⁻¹, and can hide a weak instability. A mode can be low because its atoms are heavy, so these shares needn't show which atom is held most loosely.", "At 300 K its phonons are strongly damped. Heat then also shifts their frequencies, which is left out, and can change the value by a third or more. The widths and the four-phonon share may be too high, and the conductivity too low, since the crystal has stiff bonds, with phonons up to 3494 cm⁻¹, and where such bonds swing, as in a molecular ion, this method can overstate four-phonon scattering. Hydrogen's zero-point motion is large, and its effect on the force constants is left out. In our test, r²SCAN gave LiH 1.5 times its measured conductivity, and NaH 3 times a pressed pellet's.", "A separate calculation of its harmonic spectrum, by frozen waves, found no imaginary mode at its own wavevectors.", "The remaining notes are on the crystal's structure and ground state.", "The magnetic order is undecided, since the lowest states are too close to rank with confidence."]}, "run_times": {"this_property": ["Drawing of randomly displaced supercells: 11 s on 4 vCPUs (AMD EPYC).", "r²SCAN+rVV10 single point, 74 runs (spin-polarised): from 20 s (162 atoms, 2 k-points) to 3.6 min (270 atoms, 4 k-points) on 16 vCPUs (Intel Xeon), summing to 67 min.", "PBEsol+U single point (54 atoms, 24 k-points, spin-polarised): 15 s on 16 vCPUs (Intel Xeon).", "PBEsol+U relaxation, 2 runs (54 atoms, spin-polarised): 34 s (72 k-points, 2 steps) and 51 s (24 k-points, 12 steps) on 16 vCPUs (Intel Xeon).", "PBEsol+U single point with band energies, 3 runs (54 atoms, 72 k-points, spin-polarised): from 29 s (bands at 10 k-points) to 58 s (bands at 54 k-points) on 16 vCPUs (Intel Xeon), summing to 2.2 min.", "PBEsol+U DFPT permittivity and Born charges with their ground state (54 atoms, 24 k-points, further k-points of its own for the field's response, spin-polarised): 1.8 min on 16 vCPUs (Intel Xeon).", "phono3py and FourPhonon, phonon Boltzmann transport with three-phonon scattering and randomly sampled four-phonon processes, after a fit of force constants to given forces (54 atoms, 63 three-phonon q-points): 31 min on 16 vCPUs (AMD EPYC).", "Together these used 28 vCPU-hours."]}}